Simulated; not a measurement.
{"formula": "PdAu3", "space_group": "Pm-3m", "property": "relaxed structure and ground state", "method": {"name": "SCAN", "program": "VASP 6.6.1", "in_general": "The crystal is relaxed with density functional theory in VASP, a plane-wave PAW code, using SCAN, a meta-GGA functional, with spin. DFT starts from a learned potential's guess (PET-MAD or PET-OMat) where that lies near the starting structure, and from the starting structure too where the guess goes far. A few collinear magnetic orders are tried wherever a moment survives, and the relaxation keeps the starting symmetry unless such an order lowers it. All this is at 0 K, for perfectly ordered crystals, without zero-point energy, spin–orbit coupling, a Hubbard U or long-range dispersion forces. VASP gives the energies, forces and stresses, and our own optimiser moves the atoms and the cell, with the stress corrected for the finite cutoff.", "caveats": ["It usually exists as a random alloy. This is an ordered model of it, of the Cu₃Au type."]}, "structure": {"cell": {"a": 4.038}, "sites": [["Pd", "1a", 0, 0, 0], ["Au", "3c", 0, 0.5, 0.5]], "relaxed_in": "SCAN", "starting_structure": "a calculated one from the Materials Project", "before_relaxation": {"space_group": "Pm-3m", "cell": {"a": 4.071}, "sites": [["Pd", "1a", 0, 0, 0], ["Au", "3c", 0, 0.5, 0.5]]}}, "values": {"volume_Å3_per_atom": 16.46, "density_g_per_cm3": 17.59, "formation_energy_eV_per_atom": -0.088, "band_gap_eV": 0.0, "magnetic_order": "none"}, "notes_on_the_results": {"notes": ["Relaxed PdAu₃: space group Pm-3m, 4 atoms in the primitive cell, 16.46 Å³ per atom, 17.59 g/cm³", "Neighbours: Pd has 12 Au at 2.86 Å [cuboctahedron]. Au has 4 Pd at 2.86 Å and 8 Au at 2.86 Å [cuboctahedron].", "Formation energy: −0.088 eV per atom, from fcc Pd (space group Fm-3m, ferromagnetic in SCAN, unlike the real metal) and fcc Au (space group Fm-3m).", "Magnetism: no moments. No lower state came from starting with parallel spins.", "Band gap (SCAN): none, so it is a metal. The density of states at the Fermi level, averaged over about 0.1 eV, is 0.32 per eV per atom."]}, "run_times": {"this_calculation": ["The learned potential PET-MAD, first guess at the structure, which DFT may not use (4 atoms): 17 s on 4 vCPUs (AMD EPYC).", "VASP, SCAN single point, 3 runs (4 atoms, light settings): from 91 s (500 k-points) to 2.4 min (500 k-points, spin-polarised) on 4 vCPUs (Intel Xeon), summing to 5.6 min.", "The learned potential PET-OMat, finite-difference Hessian to precondition DFT's relaxation, 2 runs (4 atoms): 11 to 13 s each on 4 vCPUs (AMD EPYC).", "VASP, SCAN relaxation (4 atoms, 250 k-points, 4 steps): 4.5 min on 4 vCPUs (Intel Xeon).", "VASP, SCAN relaxation (4 atoms, 13×13×13 k-mesh, 3 steps): 3.0 min on 16 vCPUs (AMD EPYC).", "VASP, SCAN single point with band energies (4 atoms, 686 k-points, bands at 78 k-points): 5.6 min on 4 vCPUs (Intel Xeon).", "Together these used 1.9 vCPU-hours."]}}